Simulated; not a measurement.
{"formula": "In4Sn5", "space_group": "C2/m", "property": "electric field gradients and quadrupole couplings", "method": {"name": "r²SCAN", "program": "dft", "known_error": "In our tests on 74 crystals, 83 quadrupole couplings of various elements lay typically 10% from the measured ones, and within 25% four times in five, though small ones can be far off."}, "notes": ["The gradients are for atoms at rest. Vzz is the tensor's principal value of largest size. A coupling is the size of eQVzz/h, for the isotope's tabulated quadrupole moment Q (Stone, IAEA, INDC(NDS)-0833, 2021). A site's number counts its element's sites in the structure's order.", "Spin–orbit coupling is left out, which can move the gradients at and beside In and Sn. In our tests it moved some heavy elements' by next to nothing, and Bi's in Bi₂Se₃ by over half.", "The remaining notes are on the crystal's structure and ground state.", "r²SCAN puts grey tin, the reference for Sn, about 0.1 eV per atom too far below white tin, the metal (against the real difference in Mehl et al., arXiv:2010.07168). So a metal's formation energy can be about 0.1 eV too high for each Sn atom, as our fit to measured intermetallics also finds, with a wide scatter. That changes its energy above the hull only where elemental Sn is a competing phase."], "caution": "Some of these results are doubtful; see the notes after them.", "values": {"sites": {"In1": {"Vzz_1e21_V_per_m2": -5.52, "asymmetry": 0.35, "Vzz_axis": "along c (along its bonds to In and Sn)", "isotope": "115In", "quadrupole_coupling_size_MHz": 103, "highest_NQR_line_MHz": 17.0}, "In2": {"Vzz_1e21_V_per_m2": 1.73, "asymmetry": 0.63, "Vzz_axis": "along a (along its bonds to In and Sn)", "isotope": "115In", "quadrupole_coupling_size_MHz": 32.2, "highest_NQR_line_MHz": 5.2}, "Sn1": {"Vzz_1e21_V_per_m2": -14.8, "asymmetry": 0.07}, "Sn2": {"Vzz_1e21_V_per_m2": -8.74, "asymmetry": 0.28}, "Sn3": {"Vzz_1e21_V_per_m2": -10.1, "asymmetry": 0.08}}}, "structure": {"cell": {"a": 9.802, "b": 5.491, "c": 9.091, "beta": 89.99}, "sites": [["In", "4i", -0.0004, 0, 0.6688], ["In", "4i", 0.334, 0, 0.6647], ["Sn", "2a", 0, 0, 0], ["Sn", "4i", 0.3329, 0, 0.3308], ["Sn", "4i", 0.3334, 0, 0.0055]], "relaxed_in": "r²SCAN", "starting_structure": "a calculated one from the Alexandria database"}, "ground_state": {"method": "r²SCAN", "program": "dft", "energy_above_hull_meV_per_atom": 61, "magnetic_order": "none"}, "notes_on_the_results": {"notes": ["At In2, a coarser mesh of k-points changes the gradient by 10%.", "By Löwdin's projections, In1's p orbital along the axis of Vzz holds 0.64 electrons, and the two across it 0.58 each on average; In2's p orbital along the axis of Vzz holds 0.57 electrons, and the two across it 0.59 each on average. These counts move charge from anions to cations, so they compare only between sites with like neighbours, and to about 0.03 electron. In our tests an imbalance of under 0.2 electron followed the gradient poorly.", "At Sn1, Sn2 and Sn3, a coarser mesh of k-points may change the gradient by up to a quarter, or by 0.04 × 10²¹ V/m² where it is small.", "The remaining notes are on the crystal's structure and ground state.", "The crystal's relaxation moved far from the starting structure."]}, "run_times": {"this_property": ["r²SCAN single point with electric field gradients, 2 runs (9 atoms): 17 s (768 k-points) and 30 s (1,620 k-points) on 16 vCPUs (AMD EPYC).", "r²SCAN single point (9 atoms, 360 k-points): 9 s on 16 vCPUs (AMD EPYC).", "Together these used 15 vCPU-minutes."]}}